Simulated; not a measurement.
{"formula": "TlS", "space_group": "I4/mcm", "property": "formation and cohesive energy", "units": {"formation energy": "eV per atom", "cohesive energy": "eV per atom"}, "notes": ["The measured volume is a single paper's, mostly at room temperature, and other papers' can differ from it by 1 or 2%.", "These energies are for 0 K, without zero-point motion, and without spin–orbit coupling unless their method names it.", "The starting structure is a measured one from the Crystallography Open Database, with 8 atoms in the primitive cell.", "A method without structure_from relaxed the crystal itself. Its time sums all of its runs on this crystal, with any search of magnetic orders. A method with structure_from starts from that ground state, whose runs its time leaves out, and so does one with relaxed_again_from, which then relaxes the crystal by its own method. Runs on elements and free atoms, which many crystals share, are mostly left out too. Machines differ, so like runs' times can differ severalfold. K-points are counted before symmetry."], "calculated": {"the local density approximation": [{"method": "LDA", "program": "our DFT code", "notes": ["Its PAW files were made for PBE, and in tests two programs' LDA formation energies typically differed by 0.01 eV per atom, and by 0.02 in oxides."], "values": {"formation energy": -0.216}, "volume_above_measured_percent": -6.4, "vCPU_hours": 0.13, "longest_run": "Our DFT code, LDA relaxation (8 atoms, 5×5×5 k-mesh, 5 steps): 23 s on 4 vCPUs (Intel Xeon)"}], "GGAs": [{"method": "BLYP", "program": "our DFT code", "values": {"formation energy": -0.227}, "volume_above_measured_percent": 20.8, "vCPU_hours": 0.14, "longest_run": "Our DFT code, BLYP relaxation (8 atoms, 5×5×5 k-mesh, 9 steps): 68 s on 4 vCPUs (Intel Xeon)"}, {"method": "PBE", "program": "VASP 6.6.1", "values": {"formation energy": -0.204}, "volume_above_measured_percent": 8.2}, {"method": "PBE", "program": "our DFT code", "values": {"formation energy": -0.211}, "volume_above_measured_percent": 8.2, "vCPU_hours": 0.081, "longest_run": "Our DFT code, PBE relaxation (8 atoms, 5×5×5 k-mesh, 8 steps): 38 s on 4 vCPUs (Intel Xeon)"}, {"method": "PBEsol", "program": "our DFT code", "values": {"formation energy": -0.214}, "volume_above_measured_percent": -1.8, "vCPU_hours": 0.088, "longest_run": "Our DFT code, PBEsol relaxation (8 atoms, 5×5×5 k-mesh, 6 steps): 27 s on 4 vCPUs (Intel Xeon)"}, {"method": "PBEsol", "program": "VASP 6.6.1", "values": {"formation energy": -0.209}, "volume_above_measured_percent": -1.7}, {"method": "revPBE", "program": "our DFT code", "values": {"formation energy": -0.183}, "volume_above_measured_percent": 15.5, "vCPU_hours": 0.1, "longest_run": "Our DFT code, revPBE relaxation (8 atoms, 45 k-points, 9 steps): 47 s on 4 vCPUs (Intel Xeon)"}, {"method": "RPBE", "program": "our DFT code", "values": {"formation energy": -0.189}, "volume_above_measured_percent": 18.5, "vCPU_hours": 0.12, "longest_run": "Our DFT code, RPBE relaxation (8 atoms, 45 k-points, 9 steps): 43 s on 4 vCPUs (Intel Xeon)"}], "GGAs with dispersion forces": [{"method": "BEEF-vdW", "program": "VASP 6.6.1", "values": {"formation energy": -0.23}, "volume_above_measured_percent": 11.3}, {"method": "optB86b-vdW", "program": "VASP 6.6.1", "values": {"formation energy": -0.251}, "volume_above_measured_percent": 1.1}, {"method": "optB88-vdW", "program": "VASP 6.6.1", "values": {"formation energy": -0.268}, "volume_above_measured_percent": 4.0}, {"method": "PBE+D3", "program": "our DFT code", "values": {"formation energy": -0.248}, "volume_above_measured_percent": 0.7, "vCPU_hours": 0.088, "longest_run": "Our DFT code, PBE+D3 relaxation (8 atoms, 5×5×5 k-mesh, 5 steps): 29 s on 4 vCPUs (Intel Xeon)"}, {"method": "rev-vdW-DF2", "program": "VASP 6.6.1", "values": {"formation energy": -0.247}, "volume_above_measured_percent": 2.0}, {"method": "revPBE+D3", "program": "our DFT code", "values": {"formation energy": -0.271}, "volume_above_measured_percent": -0.3, "vCPU_hours": 0.11, "longest_run": "Our DFT code, revPBE+D3 relaxation (8 atoms, 45 k-points, 6 steps): 20 s on 4 vCPUs (Intel Xeon)"}, {"method": "rVV10", "program": "VASP 6.6.1", "values": {"formation energy": -0.244}, "volume_above_measured_percent": 5.3}, {"method": "vdW-DF-cx", "program": "VASP 6.6.1", "values": {"formation energy": -0.241}, "volume_above_measured_percent": -1.5}, {"method": "vdW-DF2", "program": "VASP 6.6.1", "values": {"formation energy": -0.285}, "volume_above_measured_percent": 17.9}, {"method": "vdW-DF3-opt2", "program": "VASP 6.6.1", "values": {"formation energy": -0.247}, "volume_above_measured_percent": 0.9}], "meta-GGAs": [{"method": "LAK", "program": "VASP 6.6.1", "values": {"formation energy": -0.325}, "volume_above_measured_percent": 11.8}, {"method": "MS2", "program": "VASP 6.6.1", "values": {"formation energy": -0.22}, "volume_above_measured_percent": 1.4}, {"method": "OFR2", "program": "VASP 6.6.1", "notes": ["In our tests this functional took one or more elements, which it isn't run on, to energies that seem too low by over 0.1 eV per atom. A compound could do the same."], "values": {"formation energy": -0.287}, "volume_above_measured_percent": -0.2}, {"method": "revTPSS", "program": "VASP 6.6.1", "notes": ["In our tests this functional took one or more elements, which it isn't run on, to energies that seem too low by over 0.1 eV per atom. A compound could do the same."], "values": {"formation energy": -0.224}, "volume_above_measured_percent": 0.5}, {"method": "r²SCAN", "program": "our DFT code", "values": {"formation energy": -0.325, "cohesive energy": 2.84}, "volume_above_measured_percent": 3.8, "vCPU_hours": 0.14, "longest_run": "Our DFT code, r²SCAN relaxation (8 atoms, 192 k-points, 4 steps): 29 s on 4 vCPUs (Intel Xeon)"}, {"method": "r²SCAN", "program": "VASP 6.6.1", "values": {"formation energy": -0.325, "cohesive energy": 2.83}, "volume_above_measured_percent": 3.8}, {"method": "r²SCAN", "program": "ABINIT 10.8.3", "values": {"formation energy": -0.327}, "volume_above_measured_percent": 4.0}, {"method": "r²SCAN+D3", "program": "our DFT code", "values": {"formation energy": -0.335}, "volume_above_measured_percent": 0.9, "vCPU_hours": 0.13, "longest_run": "Our DFT code, r²SCAN+D3 relaxation (8 atoms, 192 k-points, 4 steps): 39 s on 4 vCPUs (Intel Xeon)"}, {"method": "r²SCAN+D4", "program": "our DFT code", "values": {"formation energy": -0.338}, "volume_above_measured_percent": 5.8, "vCPU_hours": 0.17, "longest_run": "Our DFT code, r²SCAN+D4 relaxation (8 atoms, 192 k-points, 5 steps): 58 s on 4 vCPUs (Intel Xeon)"}, {"method": "r²SCAN+rVV10", "program": "our DFT code", "values": {"formation energy": -0.329, "cohesive energy": 3.04}, "volume_above_measured_percent": 0.2, "vCPU_hours": 0.29, "longest_run": "Our DFT code, r²SCAN+rVV10 relaxation (8 atoms, 45 k-points, 6 steps): 54 s on 4 vCPUs (Intel Xeon)"}, {"method": "r²SCAN-L", "program": "VASP 6.6.1", "notes": ["In our tests this functional took one or more elements, which it isn't run on, to energies that seem too low by over 0.1 eV per atom. A compound could do the same."], "values": {"formation energy": -0.335}, "volume_above_measured_percent": 4.7}, {"method": "SCAN", "program": "VASP 6.6.1", "values": {"formation energy": -0.258}, "volume_above_measured_percent": 2.6}, {"method": "r²SCAN+rVV10, corrected for spin–orbit coupling", "program": "our DFT code", "structure_from": "r²SCAN+rVV10", "spin_orbit_shift_from": {"formation energy": "r²SCAN+rVV10+SOC in our DFT code"}, "values": {"formation energy": -0.283}, "vCPU_hours": 0.067, "longest_run": "Our DFT code, r²SCAN+rVV10+SOC single point with band energies (8 atoms, 4×4×4 k-mesh, bands at 12 k-points): 15 s on 16 vCPUs (AMD EPYC)"}, {"method": "r²SCAN, corrected for spin–orbit coupling", "program": "our DFT code", "structure_from": "r²SCAN", "spin_orbit_shift_from": {"formation energy": "r²SCAN+SOC in our DFT code"}, "values": {"formation energy": -0.278}, "vCPU_hours": 0.058, "longest_run": "Our DFT code, r²SCAN+SOC single point with band energies (8 atoms, 4×4×4 k-mesh, bands at 12 k-points): 13 s on 16 vCPUs (Intel Xeon)"}], "hybrid functionals": [{"method": "B3LYP", "program": "our DFT code", "values": {"formation energy": -0.286}, "volume_above_measured_percent": 15.5, "vCPU_hours": 1.6, "longest_run": "Our DFT code, B3LYP relaxation (8 atoms, 45 k-points, 6 steps): 4.8 min on 16 vCPUs (AMD EPYC)"}, {"method": "HSE06", "program": "our DFT code", "values": {"formation energy": -0.257}, "volume_above_measured_percent": 5.6, "vCPU_hours": 1.8, "longest_run": "Our DFT code, HSE06 relaxation (8 atoms, 45 k-points, 6 steps): 5.5 min on 16 vCPUs (Intel Xeon)"}, {"method": "HSE06", "program": "VASP 6.6.1", "values": {"formation energy": -0.252}, "volume_above_measured_percent": 5.3}, {"method": "HSE06+D3", "program": "our DFT code", "values": {"formation energy": -0.289}, "volume_above_measured_percent": -3.2, "vCPU_hours": 1.5, "longest_run": "Our DFT code, HSE06+D3 relaxation (8 atoms, 45 k-points, 5 steps): 3.6 min on 16 vCPUs (AMD EPYC)"}, {"method": "HSEsol", "program": "our DFT code", "values": {"formation energy": -0.259}, "volume_above_measured_percent": -1.1, "vCPU_hours": 1.3, "longest_run": "Our DFT code, HSEsol relaxation (8 atoms, 45 k-points, 6 steps): 2.9 min on 16 vCPUs (AMD EPYC)"}, {"method": "PBE0", "program": "our DFT code", "values": {"formation energy": -0.277}, "volume_above_measured_percent": 5.2, "vCPU_hours": 2.1, "longest_run": "Our DFT code, PBE0 relaxation (8 atoms, 45 k-points, 6 steps): 7.0 min on 16 vCPUs (AMD EPYC)"}, {"method": "r²SCAN0", "program": "our DFT code", "values": {"formation energy": -0.357}, "volume_above_measured_percent": 3.2, "vCPU_hours": 1.4, "longest_run": "Our DFT code, r²SCAN0 relaxation (8 atoms, 45 k-points, 5 steps): 4.4 min on 16 vCPUs (AMD EPYC)"}, {"method": "r²SCANh", "program": "our DFT code", "values": {"formation energy": -0.337}, "volume_above_measured_percent": 3.6, "vCPU_hours": 1.2, "longest_run": "Our DFT code, r²SCANh relaxation (8 atoms, 45 k-points, 4 steps): 3.3 min on 16 vCPUs (AMD EPYC)"}, {"method": "HSE06, corrected for spin–orbit coupling", "program": "our DFT code", "structure_from": "HSE06", "spin_orbit_shift_from": {"formation energy": "r²SCAN+SOC in our DFT code"}, "values": {"formation energy": -0.211}, "vCPU_hours": 0.36, "longest_run": "Our DFT code, HSE06+SOC single point with band energies (8 atoms, 3×3×3 k-mesh, bands at 2 k-points): 73 s on 16 vCPUs (Intel Xeon)"}]}, "without_a_value": [{"methods": ["AM05 in VASP"], "why": "It ran, and gave no value of this that we count. Its report says: Elemental S couldn't be calculated in AM05, so there is no formation energy."}]}